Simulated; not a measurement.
{"material": "A free film of anatase (I4₁/amd) TiO2 with (112) faces, 6 layers of cations thick, at its crystal's own lattice, with 3 × (HF taken up) on each face of the cell", "series": ["A free film of anatase (I4₁/amd) TiO2 with (112) faces, 6 layers of cations thick, at its crystal's own lattice, with both faces ended alike. What changes is the ending.", "A free film of anatase (I4₁/amd) TiO2 with (112) faces, 6 layers of cations thick, at its crystal's own lattice, with n × (HF taken up) on each face of the cell. What changes is the number n."], "method": "Plane-wave PAW DFT in VASP 6.6.1, with static nuclei and a 600 eV cutoff, on a neutral periodic film of Ti12O24H6F6 with 14 Å of vacuum and a dipole correction. It was cut from the crystal's r²SCAN+rVV10 structure (indexed on a cell of 3.775, 3.775 and 9.530 Å at 90.0°, 90.0° and 90.0°), with a face of 5.338 × 5.462 Å at 90.0°. Energies are on a 2×2 k-mesh that is shifted off Γ. Levels are on a 2×2 one with Γ, which can miss a band's edge, and so are HSE06's energies, as differences from r²SCAN+rVV10's. One-shot HSE06 is HSE06's energy and levels on r²SCAN+rVV10's orbitals, without self-consistency. There is no vibrational energy, substrate or electrode. The learned potential PET-MAD, with an electrostatic term of ours, relaxed 778 arrangements of a face on 2 cuts of the crystal, with the inside held, and then 57 whole films. With its steps, r²SCAN+rVV10 relaxed 4 structures, and this is the lowest that keeps the phase. The others ended +0.49, +0.53 and +0.54 eV from it. No larger cell was searched, and no other phase unless the film fell into it. Every atom was free, with no symmetry. The other functionals' values are single points on that structure and on its crystal's. By our own marks, a film keeps its phase if at most a twentieth of its middle layers' bonds break, as few are new, and as vectors they lie within 0.35 Å of the crystal's on average. A bond that moves by over 1.2 Å counts as broken.", "known_errors": ["We have no measured energy for this sort of ending.", "The crystals' ionisation energies in HSE06, one-shot or self-consistent, against 9 from photoemission on oxides and GaN: 7% off on average (our mark is 10%), and 3 are too large in size; the changes between them are 71% off (mark 50%), and 24 of 27 go the right way. This missed our marks.", "A search with twice the effort, from another seed, found a lower form, by over 0.02 J/m², in 3 of 34 films with an ending or moved ions that keep their phase. The largest gain was 0.09 J/m², or 8% of their mean surface energy.", "The records give the forms so found, but a film with no such start may have missed as much.", "With hydrogen on the faces, the levels depend on which of several nearly tied arrangements is lowest. In 33 of our first 94 watered films with several forms, those within 0.1 eV of each other differed by over 0.5 eV in the vacuum's step, and by up to 1.9 eV, or 30% of an ionisation energy.", "In PBEsol, Quantum ESPRESSO's energies for each area differ from VASP's by 1.1% on average, in 82 of our bare films.", "On average over the 83 of our bare TiO2 films that had both, one-shot HSE06 differs from self-consistent HSE06 by 1.2% in the energy for each area, -0.04 eV (-0.4%) in the ionisation energy and +0.40 eV (+10.1%) in the gap.", "All these functionals put the anatase, brookite and α-PbO₂-type crystals under rutile, but calorimetry has the first two 27 and 7 meV per cation over it (Ranade et al., 2002), so comparisons of TiO2's phases are biased against rutile."], "doubts": ["It was cut through a plane of cations, which left at least one face grooved or stepped, with its outer plane only partly filled. Its layers here are equal groups of cations in order of their heights as cut, and one may span two planes."], "thickness_at_the_crystal's_density_nm": 1.4, "r²SCAN+rVV10_phase": "Of the 42 bonds that its middle has as cut, it has broken 0, and it has made 0 new. As vectors they lie 0.08 Å from the crystal's. The coordination there is 5.9. So it keeps its phase.", "energies": {"about": "The film's energy over that of its crystal and the gases, for the area of its two faces, so it's their mean. The cell takes up 6 HF, as free molecules at 0 K.", "surface_energy_J_per_m2": {"r²SCAN+rVV10": -1.185, "r²SCAN": -1.23, "PBEsol": -1.137, "LDA": -1.382, "one-shot HSE06": -1.081, "HSE06": -1.086}, "the_compound's_usual_phase": "rutile (P4₂/mnm)", "the_film's_energy_over_that_phase's_crystal_and_the_gases_meV_per_cation": {"r²SCAN+rVV10": -363.8, "r²SCAN": -415.5, "PBEsol": -408.3, "LDA": -455.0, "one-shot HSE06": -418.3, "HSE06": -421.0}, "its_own_crystal's_part_of_that_meV_per_cation": {"r²SCAN+rVV10": -4.3, "r²SCAN": -42.5, "PBEsol": -63.4, "LDA": -35.8, "one-shot HSE06": -90.5, "HSE06": -91.7}, "coverage": "10.29 × (HF taken up) per nm²", "energy_of_the_change_from_the_bare_film_eV": {"for": "each (HF taken up)", "r²SCAN+rVV10": -1.435, "r²SCAN": -1.346, "PBEsol": -1.222, "LDA": -1.499, "one-shot HSE06": -1.176, "HSE06": -1.188, "methods_agree_on_the_sign": "yes"}}, "r²SCAN+rVV10_stress": {"about": "The film's stress beyond its crystal's, as the mean of its two faces. It's positive where a face would shrink, and x is along the cell's first axis.", "surface_stress_N_per_m": {"xx": 0.56, "yy": 1.07, "xy": -0.33}}, "levels_eV": {"the_top's_vacuum_over_the_bottom's": {"r²SCAN+rVV10": 0.0, "r²SCAN": 0.0, "PBEsol": 0.0, "LDA": 0.0, "HSE06": 0.0}, "about_the_edges": "Against the vacuum beside each face. The film's own edges are its last filled and first empty levels, wherever in the film they lie. The crystal's edges are those of the bulk, placed by the mean potential at the middle layers' cations, so they leave out surface states and confinement.", "the_film's_own_edges": {"r²SCAN+rVV10": {"top": {"ionisation_energy": 8.48, "electron_affinity": 5.74}, "bottom": {"ionisation_energy": 8.48, "electron_affinity": 5.74}, "gap": 2.74}, "one-shot HSE06": {"top": {"ionisation_energy": 9.18, "electron_affinity": 4.91}, "bottom": {"ionisation_energy": 9.18, "electron_affinity": 4.91}, "gap": 4.28}, "HSE06": {"top": {"ionisation_energy": 9.3, "electron_affinity": 5.42}, "bottom": {"ionisation_energy": 9.3, "electron_affinity": 5.42}, "gap": 3.88}}, "the_crystal's_edges": {"r²SCAN+rVV10": {"top": {"ionisation_energy": 8.55, "electron_affinity": 6.01}, "bottom": {"ionisation_energy": 8.55, "electron_affinity": 6.01}, "gap": 2.54}, "one-shot HSE06": {"top": {"ionisation_energy": 9.25, "electron_affinity": 5.19}, "bottom": {"ionisation_energy": 9.25, "electron_affinity": 5.19}, "gap": 4.06}, "HSE06": {"top": {"ionisation_energy": 9.4, "electron_affinity": 5.72}, "bottom": {"ionisation_energy": 9.4, "electron_affinity": 5.72}, "gap": 3.68}}, "change_in_the_crystal's_ionisation_energy_from_the_bare_film_as_the_faces'_mean": {"r²SCAN+rVV10": 0.38, "one-shot HSE06": 0.38, "HSE06": 0.45, "methods_agree_on_the_sign": "yes"}}, "r²SCAN+rVV10_structure": {"about": "Coordinations are Hoppe's effective ones, with their weighted bond lengths. An anion's charge is Bader's, with its hydrogens'. A face's anions are those down to 1.2 Å under its outer layer of cations.", "space_group_within_0.05_A": "P-1", "its_cut_leaves_two_like_faces": true, "the_crystal": {"coordination": 6.0, "bond_A": 1.945, "bader_charge_e": 2.36, "anions": ["4 O on 3 cations at 1.95 Å, -1.18 e"]}, "layers_of_cations_from_the_top": {"coordination": [5.3, 5.9, 5.9, 5.9, 5.9, 5.3], "bond_A": [1.904, 1.941, 1.943, 1.943, 1.941, 1.904], "bader_charge_e": [2.4, 2.36, 2.36, 2.36, 2.36, 2.4]}, "each_face's_anions_and_any_foreign_ones_inside": {"top": ["2 F on 1 cation at 1.81 Å, -0.66 e", "1 F on 2 cations at 2.03 Å, -0.75 e", "1 O on 2 cations at 1.81 Å, -1.06 e", "1 O on 3 cations at 1.95 Å, -1.17 e", "1 OH on 2 cations at 2.00 Å, -0.58 e", "1 OH2 on 1 cation at 2.16 Å, +0.07 e"], "bottom": ["2 F on 1 cation at 1.81 Å, -0.66 e", "1 F on 2 cations at 2.03 Å, -0.75 e", "1 O on 2 cations at 1.81 Å, -1.06 e", "1 O on 3 cations at 1.95 Å, -1.17 e", "1 OH on 2 cations at 2.00 Å, -0.58 e", "1 OH2 on 1 cation at 2.16 Å, +0.08 e"]}, "cell_A": [[5.338, 0.0, 0.0], [0.0, 5.462, 0.0], [0.0, 0.0, 30.5]], "fractional_positions": {"O": "0.7459 0.1823 0.7703; 0.4924 0.0691 0.6965; 0.2718 0.5450 0.6937; 0.7690 0.4161 0.6867; 0.7447 0.7959 0.6232; 0.0060 0.2914 0.6216; 0.5044 0.1732 0.6075; 0.2426 0.6722 0.6069; 0.5020 0.5352 0.5449; 0.2538 0.0371 0.5444; 0.7533 0.9052 0.5323; 0.9993 0.4070 0.5316; 0.7514 0.2724 0.4684; 0.9975 0.7741 0.4677; 0.4970 0.6423 0.4556; 0.2487 0.1441 0.4551; 0.5080 0.0072 0.3930; 0.2461 0.5061 0.3925; 0.7444 0.3881 0.3784; 0.0060 0.8835 0.3768; 0.9815 0.2633 0.3133; 0.4787 0.1344 0.3063; 0.2580 0.6102 0.3035; 0.0044 0.4970 0.2297", "H": "0.9262 0.2127 0.7695; 0.7203 0.0067 0.7679; 0.3418 0.9698 0.6957; 0.4085 0.7098 0.3042; 0.0300 0.6726 0.2321; 0.8240 0.4666 0.2305", "F": "0.2492 0.2655 0.7654; 0.6081 0.6580 0.7599; 0.9975 0.9280 0.6852; 0.7530 0.7516 0.3148; 0.1422 0.0213 0.2402; 0.5010 0.4138 0.2345", "Ti": "0.4920 0.3951 0.7305; 0.0150 0.5924 0.6564; 0.7380 0.1150 0.6507; 0.5033 0.8446 0.5778; 0.2446 0.3571 0.5751; 0.0038 0.0850 0.5010; 0.7470 0.5943 0.4990; 0.5060 0.3223 0.4249; 0.2473 0.8347 0.4222; 0.0124 0.5644 0.3493; 0.7354 0.0870 0.3436; 0.2583 0.2842 0.2695"}}, "notes_on_the_results": {"doubts": ["It lies on another cut of the crystal than the one that breaks the fewest bonds, on which it ended higher or left its phase. Like films may lie on either cut, and a difference between them can be mainly due to that.", "The bare film that its change counts from lies on another cut of the crystal, so that change includes rearranging the film from one cut to the other."]}, "run_times": ["a crystal's r²SCAN+rVV10 relaxation in VASP, with steps from PET-MAD, 2 runs (6 atoms): 218 to 370 s each on 8 vCPUs (AMD EPYC, Intel Xeon).", "a search of the faces with the learned potential PET-MAD, 6 runs (36 to 48 atoms): 166 to 312 s each on 16 vCPUs (AMD EPYC, Intel Xeon).", "a film's r²SCAN+rVV10 relaxation in VASP, with steps from PET-MAD, 5 runs (36 to 48 atoms): 891 to 2,051 s each on 16 vCPUs (AMD EPYC, Intel Xeon).", "relaxations with the learned potential PET-MAD, 2 runs (48 atoms): 24 to 32 s each on 8 vCPUs (AMD EPYC, Intel Xeon).", "a film's single points in VASP, in r²SCAN+rVV10, r²SCAN, PBEsol and the LDA, with Bader's charges by critic2, 2 runs (36 to 48 atoms): 1,109 to 1,483 s each on 16 vCPUs (AMD EPYC).", "a film's one-shot HSE06 single point in VASP, after one in r²SCAN+rVV10, 2 runs (36 to 48 atoms): 437 to 625 s each on 16 vCPUs (AMD EPYC, Intel Xeon).", "a film's HSE06 single point in VASP, after one in r²SCAN+rVV10, 2 runs (36 to 48 atoms): 3,471 to 3,594 s each on 32 vCPUs (AMD EPYC, Intel Xeon).", "a crystal's single points in VASP, in r²SCAN+rVV10, r²SCAN, PBEsol and the LDA, with Bader's charges by critic2, 3 runs (6 atoms): 137 to 302 s each on 8 vCPUs (AMD EPYC).", "a crystal's one-shot HSE06 single point in VASP, after one in r²SCAN+rVV10, 3 runs (6 atoms): 66 to 351 s each on 8 vCPUs (AMD EPYC, Intel Xeon).", "a crystal's HSE06 single point in VASP, after one in r²SCAN+rVV10, 2 runs (6 atoms): 801 to 1,172 s each on 16 vCPUs (AMD EPYC).", "a crystal's HSE06 single point in VASP, after one in r²SCAN+rVV10 (6 atoms): 2,179 s on 32 vCPUs (AMD EPYC).", "a molecule's r²SCAN+rVV10 relaxation in VASP, and its single points in the other functionals (2 atoms): 496 s on 16 vCPUs (AMD EPYC)."]}